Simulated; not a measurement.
{"material": "ScCo₂ on 4H-SiC(0001)", "family": "contacts to silicon carbide", "design": {"semiconductor": "4H-SiC", "face": "(0001)", "contact": "ScCo2"}, "name": "ScCo₂ on 4H-SiC(0001)", "semiconductor": "4H-SiC", "semiconductor_face": "(0001)", "contact": "ScCo2", "contact_structure": "relaxed from COD 1524430", "contact_space_group": "Fd-3m", "spin": "collinear, started from parallel moments", "terminating_element": null, "segregated_element": null, "method": "Periodic cells of alternating semiconductor and contact, each with two interfaces and its own orientation of the contact, which takes the strain. The learned potential PET-MAD chose each cell's endings and arrangement. Our DFT code then relaxed all but the semiconductor's middle in r²SCAN (PAW, 480 eV). A barrier joins r²SCAN's Fermi level to the bulk's HSE06 band edges through the electrostatic potential in that middle, with spin–orbit coupling in the valence edge. It is the named face's, and the interface energy is the mean of that face's and the opposite one's. The interface energy is against the bulk semiconductor and the strained contact, whose strain energy is r²SCAN's, at the chemical potentials given, which are in the middle of any range that is left free, and against the pure element for any added atoms. What any stress in that crystal adds to their difference is taken out. The comparison with measurements doesn't test that strain energy. The interface energy with no reservoir has each cell at the potentials that favour it least, of those that the two crystals allow. A relaxation has settled once its forces are under 0.12 eV/Å and the next step promises under 0.03 eV, or once they are under 0.35 eV/Å and two steps have gained under 0.03 eV.", "check_against_measurements": {"summary": "This method failed its comparison with measurements on such contacts. Against 8 published barriers of cleanly laid or reacted contacts on bare 6H-SiC, it was 0.39 eV off (root mean square), and 0.18 eV too high on average. Seven more, on oxygen-covered 3C-SiC, were 0.71 eV too low. Over all 15, the difference between two contacts was 0.51 eV off, which is worse than the 0.41 eV of predicting none, and had the right sign in only 12 of 23 pairs that differ by 0.2 eV or more. Most compounds, and interface energies, are unchecked. The calculated gaps are 0.11 to 0.14 eV under the measured ones in Hara's thesis (Kyoto University). So these values are this method's, and aren't known to be a real contact's.", "properties": {}}, "notes": ["on this polar face the barrier is rough, as the potential's slope in the semiconductor's middle is followed in a straight line to the face", "every interface is clean and at 0 K; the search lets the outer 3 to 4 Å of each crystal mix, which for a reactive metal can take up most or all of the contact, as that may be only 11 Å thick", "the search is short and can miss the lowest arrangement, and the barriers have no image lowering or band bending", "the k-mesh is shifted to leave out the zone's centre, so states at a band's very edge aren't sampled; a negative barrier means that the Fermi level lies in the band, and its size is rough", "VASP supplied the band edges' small steps from the k-mesh to the true extrema, and the spin–orbit shift", "the search could add or remove outer atoms, so the element that meets the contact needn't be the one that usually ends this face"], "caution": "Some of these results are doubtful; see the notes after them.", "electron_barrier_eV": 1.6, "hole_barrier_eV": 1.53, "hse06_band_gap_eV": 3.14, "interface_energy_J_per_m2": 1.33, "interface_energy_with_no_reservoir_J_per_m2": 1.78, "values_are": "means over the cells", "cells_without_a_result": 0, "barrier_standard_error_eV": 0.34, "barrier_standard_error_is": "from these cells' scatter", "chemical_potentials_against_the_elements_eV": {"Si": -0.36, "C": -0.36, "Sc": -0.46, "Co": -0.23}, "cells": [{"contact_face": "(111)", "contact_strains_percent": [-3.6, -3.6], "area_angstrom2": 57.4, "formula": "C56Co47Sc25Si62", "electron_barrier_eV": 1.95, "hole_barrier_eV": 1.19, "interface_energy_J_per_m2": 1.43, "rough_electron_barrier_at_the_opposite_face_eV": 1.16, "k_mesh": [4, 4, 1], "largest_force_eV_per_angstrom": 0.101, "relaxation_settled": true, "thickest_mixed_layer_angstrom": 2.3, "contact_atoms": 72, "contact_atoms_over_3.6_angstrom_from_the_semiconductors": 49, "structure_from_the_learned_potential": {"lattice_angstrom": [[-1.538, 7.991, 0.0], [-6.152, -5.327, 0.0], [-2.094, -5.745, 38.055]], "species": ["Sc", "Sc", "Sc", "Co", "Co", "Co", "Sc", "Sc", "Sc", "Si", "Co", "Co", "Co", "Co", "Co", "Co", "Co", "Si", "Si", "Co", "Si", "Si", "Si", "Si", "Sc", "C", "C", "C", "C", "C", "C", "C", "Si", "Si", "Si", "Si", "Si", "Si", "Si", "C", "C", "C", "C", "C", "C", "C", "Si", "Si", "Si", "Si", "Si", "Si", "Si", "C", "C", "C", "C", "C", "C", "C", "Si", "Si", "Si", "Si", "Si", "Si", "Si", "C", "C", "C", "C", "C", "C", "C", "Si", "Si", "Si", "Si", "Si", "Si", "Si", "C", "C", "C", "C", "C", "C", "C", "Si", "Si", "Si", "Si", "Si", "Si", "Si", "C", "C", "C", "C", "C", "C", "C", "Si", "Si", "Si", "Si", "Si", "Si", "Si", "C", "C", "C", "C", "C", "C", "C", "Si", "Si", "Si", "Si", "Si", "Si", "Si", "C", "C", "C", "C", "C", "C", "C", "Si", "Si", "Si", "Si", "Si", "Si", "Sc", "Co", "Sc", "Sc", "Co", "Co", "Sc", "Sc", "Sc", "Co", "Co", "Co", "Co", "Co", "Co", "Co", "Co", "Co", "Sc", "Sc", "Sc", "Co", "Co", "Co", "Sc", "Sc", "Sc", "Co", "Co", "Co", "Co", "Co", "Co", "Co", "Co", "Co", "Sc", "Sc", "Sc", "Co", "Co", "Co", "Sc", "Sc", "Sc", "Co", "Co", "Co", "Co", "Co", "Co", "Co", "Co", "Co"], "cartesian_positions_angstrom": [[-1.46, 7.466, -14.005], [-2.96, 2.955, -13.914], [-4.478, -1.393, -13.908], [-3.433, 5.687, -13.48], [-5.049, 1.243, -13.396], [-6.538, -3.261, -13.352], [-5.509, 3.968, -13.072], [-7.045, -0.66, -12.928], [-2.593, 0.397, -12.622], [-2.477, 6.501, -11.578], [-3.035, 4.271, -11.406], [-3.223, -1.879, -11.401], [-4.444, 2.315, -11.296], [-7.175, 2.902, -11.26], [-1.748, 2.32, -11.244], [-5.521, -2.458, -11.193], [-5.316, 0.043, -11.185], [-5.349, 4.172, -10.408], [-0.932, 4.22, -10.182], [-1.764, -0.184, -9.932], [-6.047, 1.64, -9.817], [-3.126, 1.56, -9.688], [-0.32, 1.535, -9.663], [-4.049, -0.823, -9.662], [-3.194, 5.356, -9.272], [-1.506, 4.443, -8.014], [-6.121, 1.771, -7.918], [-1.548, -0.879, -7.88], [-4.637, 4.444, -7.886], [-4.585, -0.89, -7.84], [-6.173, -3.56, -7.834], [-3.102, 1.774, -7.813], [-6.147, -1.772, -7.287], [-6.144, 3.556, -7.274], [-1.5, 6.246, -7.271], [-1.557, 0.862, -7.228], [-3.083, 3.522, -7.25], [-4.618, 0.882, -7.213], [-3.096, -1.767, -7.163], [-1.543, 0.883, -5.338], [-3.066, 3.56, -5.359], [-6.155, -1.771, -5.377], [-1.534, 6.213, -5.372], [-3.076, -1.78, -5.305], [-4.618, 0.887, -5.335], [-6.151, 3.545, -5.368], [-6.154, -3.552, -4.732], [-1.53, 4.443, -4.728], [-4.624, -0.889, -4.713], [-6.152, 1.778, -4.72], [-1.533, -0.887, -4.716], [-3.072, 1.774, -4.718], [-4.616, 4.43, -4.719], [-6.152, -3.552, -2.836], [-1.538, 4.44, -2.836], [-4.614, -0.888, -2.836], [-6.152, 1.776, -2.836], [-1.538, -0.888, -2.836], [-3.076, 1.776, -2.836], [-4.614, 4.44, -2.836], [-4.614, -2.664, -2.205], [-6.152, 0.0, -2.205], [-3.076, 0.0, -2.205], [-4.614, 2.664, -2.205], [0.0, 0.0, -2.205], [-1.538, 2.664, -2.205], [-3.076, 5.327, -2.205], [-4.614, -2.664, -0.312], [-6.152, 0.0, -0.312], [-3.076, 0.0, -0.312], [-4.614, 2.664, -0.312], [0.0, 0.0, -0.312], [-1.538, 2.664, -0.312], [-3.076, 5.327, -0.312], [-6.152, -3.552, 0.312], [-1.538, 4.44, 0.312], [-4.614, -0.888, 0.312], [-6.152, 1.776, 0.312], [-1.538, -0.888, 0.312], [-3.076, 1.776, 0.312], [-4.614, 4.44, 0.312], [-6.152, -3.552, 2.199], [-1.538, 4.44, 2.199], [-4.614, -0.888, 2.199], [-6.152, 1.776, 2.199], [-1.538, -0.888, 2.199], [-3.076, 1.776, 2.199], [-4.614, 4.44, 2.199], [-1.538, 0.888, 2.83], [-3.076, 3.552, 2.83], [-6.152, -1.776, 2.83], [-1.538, 6.215, 2.83], [-3.076, -1.776, 2.83], [-4.614, 0.888, 2.83], [-6.152, 3.552, 2.83], [-1.535, 0.893, 4.723], [-3.08, 3.559, 4.728], [-6.156, -1.773, 4.724], [-1.535, 6.216, 4.718], [-3.078, -1.779, 4.723], [-4.609, 0.879, 4.721], [-6.147, 3.556, 4.73], [-6.147, -3.544, 5.356], [-1.543, 4.445, 5.354], [-4.617, -0.9, 5.355], [-6.142, 1.772, 5.337], [-1.539, -0.889, 5.336], [-3.077, 1.78, 5.344], [-4.614, 4.447, 5.376], [-1.542, -0.885, 7.21], [-3.082, 1.785, 7.216], [-6.133, 1.767, 7.215], [-6.149, -3.543, 7.245], [-1.545, 4.449, 7.249], [-4.618, -0.912, 7.251], [-4.609, 4.453, 7.284], [-7.682, 2.657, 7.8], [-6.144, -0.004, 7.845], [-3.081, 0.013, 7.842], [-1.555, 2.662, 7.883], [-4.606, 2.667, 7.905], [-3.069, 5.352, 7.909], [-4.619, -2.686, 7.958], [-1.544, 7.962, 9.652], [-3.104, -0.057, 9.666], [-1.519, 2.698, 9.724], [-4.7, 2.72, 9.739], [-6.12, 0.001, 9.749], [-3.031, 5.371, 9.857], [-4.639, -2.717, 9.944], [-1.577, -0.749, 10.312], [-6.162, 1.788, 10.328], [-4.567, -0.877, 10.342], [-1.474, 4.402, 10.361], [-6.321, -3.668, 10.423], [-4.53, 4.386, 10.552], [-3.138, 1.769, 10.902], [-5.986, -0.012, 11.899], [-4.887, -2.733, 12.425], [-2.268, 6.012, 12.492], [-0.856, 0.785, 12.621], [-4.1, 4.274, 12.829], [-3.202, -0.511, 13.188], [-5.869, 2.376, 13.2], [-1.518, 3.288, 13.215], [-6.071, -3.681, 14.651], [-6.862, 0.316, 14.672], [-0.708, -0.541, 14.665], [-3.758, 2.977, 14.72], [-2.243, 1.24, 14.701], [-5.342, -1.407, 14.698], [-3.768, -3.184, 14.738], [-3.049, 5.205, 14.761], [-4.594, 0.79, 14.831], [-1.478, 3.444, 16.19], [-2.999, -0.99, 16.169], [-6.103, 2.585, 16.178], [-5.082, -2.728, 16.68], [-1.955, 6.114, 16.681], [-3.527, 1.652, 16.72], [-4.042, 4.338, 17.218], [-5.582, -0.096, 17.231], [-0.962, 0.789, 17.2], [-4.038, -1.871, 18.684], [-7.116, 1.688, 18.687], [-2.499, 2.572, 18.684], [-4.81, -4.086, 18.672], [-1.733, 4.791, 18.684], [-3.264, 0.345, 18.692], [-6.348, -2.314, 18.688], [-1.729, -1.426, 18.676], [-4.81, 2.131, 18.697], [-4.037, 4.353, 20.174], [-5.58, -0.094, 20.169], [-0.963, 0.8, 20.164], [-1.475, 3.466, 20.669], [-3.002, -0.998, 20.673], [-6.1, 2.588, 20.68], [-5.057, -2.763, 21.185], [-1.986, 6.139, 21.186], [-3.536, 1.684, 21.154], [-6.592, -0.97, 22.625], [-1.999, -0.088, 22.653], [-5.079, 3.459, 22.704], [-1.224, 2.128, 22.635], [-2.746, -2.32, 22.706], [-5.844, 1.256, 22.665], [-2.758, 3.922, 22.643], [-4.288, -0.55, 22.638], [-5.837, -4.966, 22.728]]}, "structure_relaxed_in_r2scan": {"lattice_angstrom": [[-1.538, 7.991, 0.0], [-6.152, -5.327, 0.0], [-2.148, -5.819, 38.657]], "species": ["Sc", "Sc", "Sc", "Co", "Co", "Co", "Sc", "Sc", "Sc", "Si", "Co", "Co", "Co", "Co", "Co", "Co", "Co", "Si", "Si", "Co", "Si", "Si", "Si", "Si", "Sc", "C", "C", "C", "C", "C", "C", "C", "Si", "Si", "Si", "Si", "Si", "Si", "Si", "C", "C", "C", "C", "C", "C", "C", "Si", "Si", "Si", "Si", "Si", "Si", "Si", "C", "C", "C", "C", "C", "C", "C", "Si", "Si", "Si", "Si", "Si", "Si", "Si", "C", "C", "C", "C", "C", "C", "C", "Si", "Si", "Si", "Si", "Si", "Si", "Si", "C", "C", "C", "C", "C", "C", "C", "Si", "Si", "Si", "Si", "Si", "Si", "Si", "C", "C", "C", "C", "C", "C", "C", "Si", "Si", "Si", "Si", "Si", "Si", "Si", "C", "C", "C", "C", "C", "C", "C", "Si", "Si", "Si", "Si", "Si", "Si", "Si", "C", "C", "C", "C", "C", "C", "C", "Si", "Si", "Si", "Si", "Si", "Si", "Sc", "Co", "Sc", "Sc", "Co", "Co", "Sc", "Sc", "Sc", "Co", "Co", "Co", "Co", "Co", "Co", "Co", "Co", "Co", "Sc", "Sc", "Sc", "Co", "Co", "Co", "Sc", "Sc", "Sc", "Co", "Co", "Co", "Co", "Co", "Co", "Co", "Co", "Co", "Sc", "Sc", "Sc", "Co", "Co", "Co", "Sc", "Sc", "Sc", "Co", "Co", "Co", "Co", "Co", "Co", "Co", "Co", "Co"], "cartesian_positions_angstrom": [[-1.566, 7.495, -14.047], [-3.02, 2.993, -14.0], [-4.547, -1.312, -14.011], [-3.512, 5.741, -13.571], [-5.202, 1.331, -13.406], [-6.637, -3.243, -13.393], [-5.58, 4.034, -13.096], [-7.105, -0.643, -12.892], [-2.737, 0.436, -12.524], [-2.573, 6.523, -11.626], [-3.071, 4.285, -11.514], [-3.298, -1.885, -11.402], [-4.403, 2.355, -11.34], [-7.149, 2.806, -11.249], [-1.777, 2.324, -11.273], [-5.575, -2.434, -11.318], [-5.378, 0.122, -11.232], [-5.399, 4.158, -10.442], [-0.95, 4.216, -10.158], [-1.784, -0.183, -9.952], [-5.982, 1.672, -9.771], [-3.144, 1.556, -9.684], [-0.311, 1.514, -9.689], [-4.096, -0.778, -9.687], [-3.235, 5.364, -9.278], [-1.508, 4.442, -8.028], [-6.115, 1.77, -7.891], [-1.55, -0.883, -7.875], [-4.634, 4.453, -7.856], [-4.584, -0.89, -7.854], [-6.167, -3.568, -7.848], [-3.102, 1.777, -7.817], [-6.144, -1.778, -7.299], [-6.144, 3.556, -7.262], [-1.507, 6.245, -7.278], [-1.549, 0.859, -7.238], [-3.088, 3.525, -7.252], [-4.614, 0.881, -7.2], [-3.096, -1.76, -7.164], [-1.542, 0.885, -5.339], [-3.064, 3.562, -5.356], [-6.154, -1.772, -5.381], [-1.533, 6.21, -5.372], [-3.077, -1.777, -5.304], [-4.614, 0.885, -5.326], [-6.155, 3.544, -5.358], [-6.154, -3.552, -4.732], [-1.529, 4.44, -4.73], [-4.624, -0.89, -4.713], [-6.152, 1.776, -4.72], [-1.531, -0.886, -4.719], [-3.068, 1.775, -4.719], [-4.617, 4.432, -4.72], [-6.152, -3.552, -2.836], [-1.538, 4.44, -2.836], [-4.614, -0.888, -2.836], [-6.152, 1.776, -2.836], [-1.538, -0.888, -2.836], [-3.076, 1.776, -2.836], [-4.614, 4.44, -2.836], [-4.614, -2.664, -2.205], [-6.152, 0.0, -2.205], [-3.076, 0.0, -2.205], [-4.614, 2.664, -2.205], [0.0, 0.0, -2.205], [-1.538, 2.664, -2.205], [-3.076, 5.327, -2.205], [-4.614, -2.664, -0.312], [-6.152, 0.0, -0.312], [-3.076, 0.0, -0.312], [-4.614, 2.664, -0.312], [0.0, 0.0, -0.312], [-1.538, 2.664, -0.312], [-3.076, 5.327, -0.312], [-6.152, -3.552, 0.312], [-1.538, 4.44, 0.312], [-4.614, -0.888, 0.312], [-6.152, 1.776, 0.312], [-1.538, -0.888, 0.312], [-3.076, 1.776, 0.312], [-4.614, 4.44, 0.312], [-6.152, -3.552, 2.199], [-1.538, 4.44, 2.199], [-4.614, -0.888, 2.199], [-6.152, 1.776, 2.199], [-1.538, -0.888, 2.199], [-3.076, 1.776, 2.199], [-4.614, 4.44, 2.199], [-1.538, 0.888, 2.83], [-3.076, 3.552, 2.83], [-6.152, -1.776, 2.83], [-1.538, 6.215, 2.83], [-3.076, -1.776, 2.83], [-4.614, 0.888, 2.83], [-6.152, 3.552, 2.83], [-1.536, 0.887, 4.721], [-3.078, 3.559, 4.724], [-6.154, -1.777, 4.718], [-1.535, 6.215, 4.714], [-3.078, -1.78, 4.718], [-4.608, 0.882, 4.717], [-6.149, 3.555, 4.727], [-6.149, -3.547, 5.352], [-1.539, 4.442, 5.348], [-4.616, -0.899, 5.345], [-6.143, 1.772, 5.334], [-1.538, -0.894, 5.334], [-3.075, 1.781, 5.343], [-4.613, 4.446, 5.368], [-1.538, -0.896, 7.208], [-3.083, 1.784, 7.215], [-6.142, 1.769, 7.209], [-6.14, -3.55, 7.242], [-1.541, 4.445, 7.238], [-4.616, -0.908, 7.234], [-4.608, 4.454, 7.276], [-7.687, 2.652, 7.81], [-6.141, -0.003, 7.832], [-3.078, 0.007, 7.826], [-1.547, 2.658, 7.865], [-4.616, 2.668, 7.885], [-3.062, 5.342, 7.902], [-4.614, -2.678, 7.94], [-1.557, 7.949, 9.672], [-3.1, -0.071, 9.65], [-1.49, 2.683, 9.707], [-4.721, 2.725, 9.724], [-6.12, 0.002, 9.724], [-3.018, 5.346, 9.858], [-4.625, -2.711, 9.937], [-1.59, -0.776, 10.316], [-6.172, 1.775, 10.341], [-4.57, -0.867, 10.329], [-1.448, 4.384, 10.357], [-6.293, -3.668, 10.404], [-4.528, 4.386, 10.533], [-3.151, 1.779, 10.813], [-5.943, -0.028, 11.943], [-4.863, -2.707, 12.386], [-2.27, 5.974, 12.455], [-0.8, 0.807, 12.642], [-4.097, 4.258, 12.888], [-3.179, -0.434, 13.143], [-5.824, 2.349, 13.207], [-1.537, 3.247, 13.222], [-6.054, -3.702, 14.795], [-6.854, 0.3, 14.746], [-0.674, -0.552, 14.798], [-3.75, 2.986, 14.876], [-2.205, 1.237, 14.856], [-5.339, -1.421, 14.768], [-3.788, -3.17, 14.86], [-3.025, 5.241, 14.88], [-4.576, 0.778, 14.902], [-1.45, 3.468, 16.309], [-3.017, -0.938, 16.274], [-6.067, 2.561, 16.323], [-5.06, -2.759, 16.88], [-1.979, 6.141, 16.891], [-3.504, 1.717, 16.934], [-4.029, 4.38, 17.442], [-5.563, -0.083, 17.431], [-0.949, 0.799, 17.439], [-4.046, -1.84, 18.946], [-7.117, 1.708, 18.957], [-2.503, 2.6, 18.967], [-4.818, -4.062, 18.962], [-1.737, 4.819, 18.951], [-3.272, 0.379, 18.946], [-6.349, -2.286, 18.935], [-1.736, -1.397, 18.952], [-4.82, 2.153, 18.959], [-4.067, 4.385, 20.454], [-5.604, -0.066, 20.449], [-0.993, 0.837, 20.452], [-1.498, 3.489, 21.016], [-3.038, -0.943, 21.01], [-6.117, 2.606, 21.024], [-5.082, -2.735, 21.582], [-2.022, 6.17, 21.573], [-3.564, 1.728, 21.575], [-6.66, -0.953, 23.062], [-2.064, -0.068, 23.125], [-5.143, 3.481, 23.156], [-1.293, 2.143, 23.09], [-2.817, -2.31, 23.103], [-5.922, 1.27, 23.07], [-2.836, 3.937, 23.08], [-4.356, -0.54, 23.049], [-5.923, -4.946, 23.103]]}}, {"contact_face": "(111)", "contact_strains_percent": [-5.3, -5.3], "area_angstrom2": 73.7, "formula": "C72Co59Sc32Si82", "electron_barrier_eV": 1.26, "hole_barrier_eV": 1.88, "interface_energy_J_per_m2": 1.23, "rough_electron_barrier_at_the_opposite_face_eV": 1.72, "k_mesh": [4, 4, 1], "largest_force_eV_per_angstrom": 0.102, "relaxation_settled": true, "thickest_mixed_layer_angstrom": 1.9, "contact_atoms": 91, "contact_atoms_over_3.6_angstrom_from_the_semiconductors": 61, "structure_from_the_learned_potential": {"lattice_angstrom": [[9.227, 0.0, 0.0], [-4.614, 7.991, 0.0], [-2.968, -1.906, 38.071]], "species": ["Sc", "Sc", "Sc", "Sc", "Co", "Co", "Co", "Co", "Sc", "Sc", "Sc", "Sc", "Si", "Co", "Co", "Si", "Co", "Co", "Co", "Co", "Co", "Co", "Si", "Si", "Si", "Si", "Si", "Si", "Si", "Sc", "C", "C", "C", "C", "C", "C", "C", "C", "C", "Si", "Si", "Si", "Si", "Si", "Si", "Si", "Si", "Si", "C", "C", "C", "C", "C", "C", "C", "C", "C", "Si", "Si", "Si", "Si", "Si", "Si", "Si", "Si", "Si", "C", "C", "C", "C", "C", "C", "C", "C", "C", "Si", "Si", "Si", "Si", "Si", "Si", "Si", "Si", "Si", "C", "C", "C", "C", "C", "C", "C", "C", "C", "Si", "Si", "Si", "Si", "Si", "Si", "Si", "Si", "Si", "C", "C", "C", "C", "C", "C", "C", "C", "C", "Si", "Si", "Si", "Si", "Si", "Si", "Si", "Si", "Si", "C", "C", "C", "C", "C", "C", "C", "C", "C", "Si", "Si", "Si", "Si", "Si", "Si", "Si", "Si", "Si", "C", "C", "C", "C", "C", "C", "C", "C", "C", "Si", "Si", "Si", "Si", "Si", "Si", "Si", "Si", "Si", "C", "C", "C", "C", "C", "C", "C", "C", "C", "Si", "Si", "Si", "Si", "Si", "Si", "Si", "Si", "Si", "Sc", "Sc", "Sc", "Co", "Co", "Si", "Sc", "Sc", "Sc", "Co", "Sc", "Co", "Co", "Co", "Co", "Co", "Co", "Co", "Co", "Co", "Co", "Co", "Co", "Sc", "Sc", "Sc", "Sc", "Co", "Co", "Co", "Co", "Sc", "Sc", "Sc", "Sc", "Co", "Co", "Co", "Co", "Co", "Co", "Co", "Co", "Co", "Co", "Co", "Co", "Sc", "Sc", "Sc", "Sc", "Co", "Co", "Co", "Co", "Sc", "Sc", "Sc", "Sc", "Co", "Co", "Co", "Co", "Co", "Co", "Co", "Co", "Co", "Co", "Co", "Co"], "cartesian_positions_angstrom": [[3.766, 2.367, -13.911], [-0.845, 2.362, -13.881], [1.403, 6.236, -13.754], [-3.16, 6.363, -13.76], [1.42, 0.984, -13.399], [-0.845, 5.016, -13.308], [3.734, 4.986, -13.27], [6.042, 1.031, -13.244], [6.064, 3.687, -12.783], [3.683, 7.677, -12.746], [-0.915, 7.819, -12.511], [1.504, 3.288, -12.25], [-0.962, 3.918, -11.296], [0.389, 5.644, -11.293], [2.573, 5.644, -11.234], [3.945, 3.936, -11.189], [4.751, 1.895, -11.185], [7.669, 1.808, -11.15], [-1.946, 5.934, -11.156], [4.915, 6.004, -11.144], [1.006, 0.623, -11.124], [1.486, 7.767, -11.131], [2.874, 1.577, -9.953], [3.409, 7.325, -9.925], [-0.28, 7.116, -9.807], [0.147, 2.076, -9.741], [1.392, 4.354, -9.747], [-3.0, 7.148, -9.673], [6.17, 1.415, -9.632], [6.148, 4.279, -9.549], [3.034, 1.766, -7.985], [3.153, 7.141, -7.968], [-0.044, 7.091, -7.914], [1.534, 4.468, -7.892], [0.019, 1.829, -7.866], [4.674, 4.395, -7.817], [-3.067, 7.104, -7.817], [-1.604, 4.399, -7.792], [6.147, 1.742, -7.816], [3.112, 3.558, -7.33], [1.565, 6.259, -7.344], [4.624, 6.165, -7.27], [-0.043, 3.599, -7.241], [4.561, 0.873, -7.272], [-1.55, 6.156, -7.23], [7.734, 0.889, -7.246], [1.534, 0.906, -7.241], [6.145, 3.522, -7.083], [1.549, 6.235, -5.407], [4.596, 0.887, -5.369], [3.068, 3.543, -5.386], [4.613, 6.216, -5.355], [7.702, 0.889, -5.354], [6.15, 3.528, -5.248], [-1.538, 6.215, -5.333], [1.538, 0.894, -5.352], [0.006, 3.56, -5.34], [3.082, 7.102, -4.734], [6.148, 1.75, -4.71], [4.595, 4.438, -4.726], [-3.078, 7.104, -4.727], [0.007, 1.786, -4.723], [-1.528, 4.441, -4.709], [0.001, 7.101, -4.738], [3.069, 1.784, -4.729], [1.545, 4.447, -4.748], [3.076, 7.103, -2.836], [6.152, 1.776, -2.836], [4.614, 4.44, -2.836], [-3.076, 7.103, -2.836], [0.0, 1.776, -2.836], [-1.538, 4.44, -2.836], [0.0, 7.103, -2.836], [3.076, 1.776, -2.836], [1.538, 4.44, -2.836], [0.0, 0.0, -2.205], [7.69, 2.664, -2.205], [6.152, 5.327, -2.205], [-1.538, 7.991, -2.205], [1.538, 2.664, -2.205], [0.0, 5.327, -2.205], [1.538, 7.991, -2.205], [4.614, 2.664, -2.205], [3.076, 5.327, -2.205], [0.0, 0.0, -0.312], [7.69, 2.664, -0.312], [6.152, 5.327, -0.312], [-1.538, 7.991, -0.312], [1.538, 2.664, -0.312], [0.0, 5.327, -0.312], [1.538, 7.991, -0.312], [4.614, 2.664, -0.312], [3.076, 5.327, -0.312], [3.076, 7.103, 0.312], [6.152, 1.776, 0.312], [4.614, 4.44, 0.312], [-3.076, 7.103, 0.312], [0.0, 1.776, 0.312], [-1.538, 4.44, 0.312], [0.0, 7.103, 0.312], [3.076, 1.776, 0.312], [1.538, 4.44, 0.312], [3.076, 7.103, 2.199], [6.152, 1.776, 2.199], [4.614, 4.44, 2.199], [-3.076, 7.103, 2.199], [0.0, 1.776, 2.199], [-1.538, 4.44, 2.199], [0.0, 7.103, 2.199], [3.076, 1.776, 2.199], [1.538, 4.44, 2.199], [1.538, 6.215, 2.83], [4.614, 0.888, 2.83], [3.076, 3.552, 2.83], [4.614, 6.215, 2.83], [7.69, 0.888, 2.83], [6.152, 3.552, 2.83], [-1.538, 6.215, 2.83], [1.538, 0.888, 2.83], [0.0, 3.552, 2.83], [1.546, 6.219, 4.735], [4.619, 0.887, 4.719], [3.075, 3.561, 4.717], [4.606, 6.222, 4.73], [7.692, 0.881, 4.735], [6.15, 3.551, 4.732], [-1.536, 6.218, 4.733], [1.53, 0.886, 4.717], [0.004, 3.551, 4.736], [3.076, 7.104, 5.39], [6.159, 1.767, 5.35], [4.609, 4.451, 5.346], [-3.086, 7.104, 5.346], [-0.003, 1.769, 5.356], [-1.537, 4.44, 5.347], [0.012, 7.104, 5.35], [3.072, 1.78, 5.303], [1.544, 4.448, 5.356], [3.068, 1.783, 7.16], [-1.536, 4.441, 7.238], [-3.09, 7.103, 7.237], [4.609, 4.457, 7.237], [6.161, 1.764, 7.244], [0.017, 7.105, 7.244], [1.547, 4.452, 7.259], [-0.004, 1.764, 7.259], [3.074, 7.107, 7.329], [4.6, 2.661, 7.778], [3.074, 0.018, 7.779], [1.549, 2.66, 7.824], [-1.539, 2.672, 7.87], [-0.006, 5.329, 7.87], [-3.071, 5.328, 7.867], [3.085, 5.324, 7.942], [-4.603, 7.988, 7.943], [1.53, 7.998, 7.953], [4.576, 2.65, 9.613], [3.07, 0.044, 9.615], [1.555, 2.656, 9.708], [-3.057, 5.318, 9.772], [-1.545, 2.689, 9.787], [-0.025, 5.322, 9.786], [3.094, 5.303, 9.904], [-4.582, 7.99, 9.905], [6.118, 0.02, 9.919], [1.486, 4.394, 10.353], [0.015, 1.844, 10.356], [3.096, 1.767, 10.376], [-0.144, 7.103, 10.39], [6.08, 1.901, 10.39], [4.702, 4.325, 10.401], [-2.931, 7.087, 10.403], [-1.549, 4.446, 10.504], [3.078, 7.104, 10.644], [5.644, 0.292, 12.492], [3.079, 4.727, 12.506], [0.521, 0.295, 12.511], [5.192, 3.015, 12.479], [-1.55, 7.308, 12.483], [0.941, 3.008, 12.721], [0.103, 5.491, 12.823], [7.598, 2.494, 12.821], [6.009, 5.409, 12.888], [3.083, 7.094, 12.934], [3.169, 1.72, 13.372], [-2.685, 7.731, 14.704], [4.261, 3.78, 14.704], [-0.358, 7.725, 14.712], [5.43, 1.769, 14.712], [-0.374, 3.764, 14.677], [1.936, 3.776, 14.737], [0.773, 1.756, 14.737], [6.522, 3.753, 14.762], [-1.531, 5.786, 14.763], [1.948, 7.749, 14.835], [3.101, 5.774, 14.842], [4.234, 7.743, 14.842], [5.393, 5.764, 16.134], [7.706, 1.767, 16.108], [0.784, 5.759, 16.109], [3.1, 1.761, 16.271], [5.374, 0.448, 16.756], [3.089, 4.397, 16.756], [0.812, 0.45, 16.754], [-1.518, 4.427, 16.708], [3.088, 7.094, 17.3], [5.415, 3.104, 17.279], [-1.52, 7.074, 17.279], [0.768, 3.107, 17.283], [6.554, 1.102, 18.75], [4.25, 5.092, 18.754], [1.942, 1.099, 18.776], [-0.366, 5.092, 18.75], [0.782, 7.086, 18.755], [3.093, 3.094, 18.781], [-3.822, 7.088, 18.75], [-1.52, 3.092, 18.752], [4.244, 1.098, 18.778], [1.935, 5.09, 18.761], [-0.368, 1.102, 18.753], [-2.672, 5.092, 18.753], [3.093, 7.086, 20.243], [5.404, 3.105, 20.253], [-1.52, 7.077, 20.255], [0.779, 3.106, 20.258], [3.09, 1.764, 20.778], [0.775, 5.751, 20.775], [7.709, 1.77, 20.76], [5.411, 5.758, 20.771], [5.399, 0.434, 21.267], [3.094, 4.428, 21.311], [0.788, 0.432, 21.261], [-1.526, 4.424, 21.334], [4.239, 2.441, 22.783], [1.932, 6.423, 22.751], [-0.378, 2.422, 22.817], [-2.678, 6.423, 22.852], [3.102, 0.437, 22.772], [0.782, 4.426, 22.808], [7.707, 0.447, 22.763], [5.392, 4.444, 22.807], [1.946, 2.445, 22.789], [-0.378, 6.424, 22.812], [6.557, 2.422, 22.796], [4.255, 6.427, 22.766]]}, "structure_relaxed_in_r2scan": {"lattice_angstrom": [[9.227, 0.0, 0.0], [-4.614, 7.991, 0.0], [-2.775, -1.985, 38.796]], "species": ["Sc", "Sc", "Sc", "Sc", "Co", "Co", "Co", "Co", "Sc", "Sc", "Sc", "Sc", "Si", "Co", "Co", "Si", "Co", "Co", "Co", "Co", "Co", "Co", "Si", "Si", "Si", "Si", "Si", "Si", "Si", "Sc", "C", "C", "C", "C", "C", "C", "C", "C", "C", "Si", "Si", "Si", "Si", "Si", "Si", "Si", "Si", "Si", "C", "C", "C", "C", "C", "C", "C", "C", "C", "Si", "Si", "Si", "Si", "Si", "Si", "Si", "Si", "Si", "C", "C", "C", "C", "C", "C", "C", "C", "C", "Si", "Si", "Si", "Si", "Si", "Si", "Si", "Si", "Si", "C", "C", "C", "C", "C", "C", "C", "C", "C", "Si", "Si", "Si", "Si", "Si", "Si", "Si", "Si", "Si", "C", "C", "C", "C", "C", "C", "C", "C", "C", "Si", "Si", "Si", "Si", "Si", "Si", "Si", "Si", "Si", "C", "C", "C", "C", "C", "C", "C", "C", "C", "Si", "Si", "Si", "Si", "Si", "Si", "Si", "Si", "Si", "C", "C", "C", "C", "C", "C", "C", "C", "C", "Si", "Si", "Si", "Si", "Si", "Si", "Si", "Si", "Si", "C", "C", "C", "C", "C", "C", "C", "C", "C", "Si", "Si", "Si", "Si", "Si", "Si", "Si", "Si", "Si", "Sc", "Sc", "Sc", "Co", "Co", "Si", "Sc", "Sc", "Sc", "Co", "Sc", "Co", "Co", "Co", "Co", "Co", "Co", "Co", "Co", "Co", "Co", "Co", "Co", "Sc", "Sc", "Sc", "Sc", "Co", "Co", "Co", "Co", "Sc", "Sc", "Sc", "Sc", "Co", "Co", "Co", "Co", "Co", "Co", "Co", "Co", "Co", "Co", "Co", "Co", "Sc", "Sc", "Sc", "Sc", "Co", "Co", "Co", "Co", "Sc", "Sc", "Sc", "Sc", "Co", "Co", "Co", "Co", "Co", "Co", "Co", "Co", "Co", "Co", "Co", "Co"], "cartesian_positions_angstrom": [[3.672, 2.404, -14.021], [-0.815, 2.396, -13.99], [1.305, 6.128, -13.746], [-3.202, 6.419, -13.895], [1.369, 0.972, -13.463], [-0.962, 5.042, -13.44], [3.724, 5.019, -13.37], [5.983, 1.045, -13.306], [6.014, 3.672, -12.858], [3.573, 7.704, -12.741], [-0.978, 7.913, -12.447], [1.55, 3.06, -11.977], [-0.978, 3.866, -11.469], [0.294, 5.643, -11.282], [2.54, 5.625, -11.244], [3.96, 3.975, -11.242], [4.705, 1.92, -11.224], [7.684, 1.784, -11.169], [-2.011, 5.888, -11.245], [4.932, 6.055, -11.187], [0.952, 0.551, -11.234], [1.413, 7.756, -11.176], [2.916, 1.516, -9.893], [3.29, 7.298, -9.916], [-0.284, 7.129, -9.769], [0.118, 2.06, -9.739], [1.348, 4.377, -9.726], [-2.901, 7.186, -9.672], [6.143, 1.426, -9.673], [6.178, 4.204, -9.58], [3.036, 1.764, -7.957], [3.136, 7.143, -7.977], [-0.033, 7.09, -7.897], [1.526, 4.467, -7.884], [0.024, 1.822, -7.869], [4.677, 4.404, -7.834], [-3.06, 7.107, -7.824], [-1.596, 4.402, -7.794], [6.145, 1.746, -7.839], [3.116, 3.562, -7.331], [1.564, 6.252, -7.324], [4.626, 6.17, -7.286], [-0.042, 3.591, -7.232], [4.567, 0.878, -7.263], [-1.547, 6.157, -7.223], [7.729, 0.894, -7.255], [1.535, 0.904, -7.23], [6.144, 3.532, -7.095], [1.549, 6.234, -5.393], [4.6, 0.887, -5.366], [3.07, 3.543, -5.387], [4.617, 6.218, -5.362], [7.7, 0.891, -5.357], [6.15, 3.526, -5.258], [-1.537, 6.215, -5.33], [1.54, 0.893, -5.345], [0.004, 3.558, -5.335], [3.087, 7.104, -4.737], [6.148, 1.754, -4.712], [4.598, 4.438, -4.73], [-3.076, 7.104, -4.727], [0.007, 1.785, -4.723], [-1.531, 4.44, -4.71], [0.0, 7.103, -4.734], [3.072, 1.784, -4.73], [1.546, 4.444, -4.748], [3.076, 7.103, -2.836], [6.152, 1.776, -2.836], [4.614, 4.44, -2.836], [-3.076, 7.103, -2.836], [0.0, 1.776, -2.836], [-1.538, 4.44, -2.836], [0.0, 7.103, -2.836], [3.076, 1.776, -2.836], [1.538, 4.44, -2.836], [0.0, 0.0, -2.205], [7.69, 2.664, -2.205], [6.152, 5.327, -2.205], [-1.538, 7.991, -2.205], [1.538, 2.664, -2.205], [0.0, 5.327, -2.205], [1.538, 7.991, -2.205], [4.614, 2.664, -2.205], [3.076, 5.327, -2.205], [0.0, 0.0, -0.312], [7.69, 2.664, -0.312], [6.152, 5.327, -0.312], [-1.538, 7.991, -0.312], [1.538, 2.664, -0.312], [0.0, 5.327, -0.312], [1.538, 7.991, -0.312], [4.614, 2.664, -0.312], [3.076, 5.327, -0.312], [3.076, 7.103, 0.312], [6.152, 1.776, 0.312], [4.614, 4.44, 0.312], [-3.076, 7.103, 0.312], [0.0, 1.776, 0.312], [-1.538, 4.44, 0.312], [0.0, 7.103, 0.312], [3.076, 1.776, 0.312], [1.538, 4.44, 0.312], [3.076, 7.103, 2.199], [6.152, 1.776, 2.199], [4.614, 4.44, 2.199], [-3.076, 7.103, 2.199], [0.0, 1.776, 2.199], [-1.538, 4.44, 2.199], [0.0, 7.103, 2.199], [3.076, 1.776, 2.199], [1.538, 4.44, 2.199], [1.538, 6.215, 2.83], [4.614, 0.888, 2.83], [3.076, 3.552, 2.83], [4.614, 6.215, 2.83], [7.69, 0.888, 2.83], [6.152, 3.552, 2.83], [-1.538, 6.215, 2.83], [1.538, 0.888, 2.83], [0.0, 3.552, 2.83], [1.543, 6.22, 4.734], [4.616, 0.887, 4.719], [3.076, 3.555, 4.718], [4.608, 6.22, 4.73], [7.689, 0.882, 4.734], [6.148, 3.548, 4.726], [-1.537, 6.22, 4.727], [1.533, 0.885, 4.717], [0.002, 3.549, 4.731], [3.076, 7.104, 5.384], [6.153, 1.767, 5.351], [4.609, 4.446, 5.346], [-3.083, 7.105, 5.348], [-0.001, 1.768, 5.354], [-1.54, 4.441, 5.337], [0.007, 7.107, 5.352], [3.072, 1.777, 5.32], [1.543, 4.443, 5.352], [3.068, 1.782, 7.187], [-1.539, 4.441, 7.217], [-3.087, 7.106, 7.236], [4.604, 4.448, 7.234], [6.156, 1.763, 7.243], [0.012, 7.105, 7.244], [1.546, 4.445, 7.251], [-0.003, 1.767, 7.253], [3.074, 7.104, 7.319], [4.602, 2.658, 7.812], [3.074, 0.014, 7.811], [1.545, 2.659, 7.856], [-1.542, 2.676, 7.854], [-0.01, 5.324, 7.854], [-3.074, 5.325, 7.853], [3.081, 5.32, 7.938], [-4.604, 7.99, 7.938], [1.53, 7.995, 7.95], [4.589, 2.652, 9.661], [3.074, 0.027, 9.659], [1.543, 2.66, 9.748], [-3.059, 5.318, 9.737], [-1.547, 2.698, 9.744], [-0.035, 5.318, 9.744], [3.091, 5.304, 9.886], [-4.586, 7.99, 9.886], [6.129, 0.013, 9.909], [1.47, 4.425, 10.348], [-0.022, 1.842, 10.348], [3.101, 1.761, 10.445], [-0.11, 7.075, 10.378], [6.121, 1.885, 10.378], [4.701, 4.364, 10.388], [-2.966, 7.066, 10.389], [-1.556, 4.45, 10.484], [3.09, 7.095, 10.639], [5.712, 0.253, 12.455], [3.023, 4.738, 12.464], [0.484, 0.341, 12.463], [5.139, 3.002, 12.483], [-1.567, 7.368, 12.484], [0.937, 3.011, 12.926], [0.064, 5.456, 12.826], [7.61, 2.542, 12.828], [5.917, 5.464, 12.97], [3.147, 7.062, 12.948], [3.165, 1.726, 13.473], [-2.62, 7.709, 14.831], [4.319, 3.743, 14.831], [-0.322, 7.702, 14.833], [5.474, 1.759, 14.83], [-0.33, 3.744, 14.88], [1.987, 3.765, 14.93], [0.809, 1.726, 14.927], [6.579, 3.754, 14.851], [-1.498, 5.749, 14.85], [1.977, 7.742, 14.92], [3.16, 5.735, 14.932], [4.302, 7.715, 14.93], [5.489, 5.713, 16.304], [7.758, 1.785, 16.255], [0.796, 5.71, 16.256], [3.16, 1.724, 16.475], [5.441, 0.409, 16.955], [3.154, 4.373, 16.972], [0.867, 0.41, 16.967], [-1.451, 4.393, 16.963], [3.141, 7.063, 17.468], [5.483, 3.08, 17.574], [-1.459, 7.024, 17.584], [0.821, 3.085, 17.576], [6.629, 1.054, 19.026], [4.323, 5.049, 19.055], [2.012, 1.057, 19.102], [-0.292, 5.056, 19.11], [0.862, 7.047, 19.048], [3.161, 3.055, 19.106], [-3.749, 7.047, 19.061], [-1.451, 3.054, 19.083], [4.32, 1.053, 19.094], [2.016, 5.052, 19.06], [-0.292, 1.055, 19.04], [-2.599, 5.049, 19.111], [3.185, 7.035, 20.524], [5.511, 3.056, 20.617], [-1.422, 7.011, 20.63], [0.847, 3.06, 20.627], [3.181, 1.712, 21.191], [0.87, 5.706, 21.2], [7.8, 1.705, 21.152], [5.499, 5.71, 21.202], [5.502, 0.374, 21.744], [3.179, 4.385, 21.784], [0.876, 0.37, 21.748], [-1.432, 4.377, 21.912], [4.351, 2.38, 23.283], [2.034, 6.352, 23.233], [-0.262, 2.365, 23.299], [-2.553, 6.362, 23.41], [3.223, 0.372, 23.294], [0.888, 4.361, 23.384], [7.833, 0.379, 23.242], [5.499, 4.376, 23.344], [2.063, 2.393, 23.302], [-0.269, 6.361, 23.38], [6.665, 2.361, 23.253], [4.36, 6.372, 23.267]]}}], "notes_on_the_results": {"notes": ["in all of its cells the two crystals have mixed, so the interface isn't abrupt: the barrier there is that of the mixed layer found, and not of the contact's own crystal and face, and the interface energy includes the heat of that reaction, as far as this thin cell and short search let it go", "the search could add or remove atoms at the chemical potentials given, as if from a reservoir, and the interface energy includes what that gained; had the two crystals been their only source, with pure elements left over, the same cells would give 1.78 J/m², or less if those elements reacted in turn", "the learned potential has no spin; in r²SCAN the moments were started parallel, and some may have turned over; no other start was tried, though another order may lie lower, and the real crystal may be antiferromagnetic or nonmagnetic"]}, "run_times": ["structure search with the learned potential PET-MAD, 2 runs (190 to 245 atoms): 884 to 920 s each on 16 vCPUs (Intel Xeon).", "r²SCAN relaxation in our DFT code, 2 runs (190 to 245 atoms): 1,320 to 3,513 s each on 16 vCPUs (Intel Xeon).", "r²SCAN single point in our DFT code (190 atoms): 27,325 s on 16 vCPUs (Intel Xeon).", "r²SCAN single point in our DFT code (245 atoms): 570 s on 60 vCPUs (Intel Xeon).", "r²SCAN relaxation of the bulk contact, strained and unstrained, in our DFT code, 2 runs (6 atoms): 744 to 802 s each on 4 vCPUs (Intel Xeon)."]}